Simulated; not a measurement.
{"formula": "KCoF3", "space_group": "Pm-3m", "property": "a calculation that gave no result", "of": "the optical frequencies, with the atoms that move in each", "method": {"name": "lattice dynamics at Γ, starting from the crystal as relaxed in optB86b-vdW", "program": "VASP 6.6.1", "in_general": "The harmonic frequencies at the zone centre of the primitive cell are calculated in the ground state's own method and magnetic order, for a metal or an insulator. They leave out the longitudinal shift, anharmonicity and the rest of the zone, so they can't show that a crystal is stable. Against 15 or more crystals' measurements, r²SCAN's and HSE06's highest frequency was typically 2 or 3% off, more if soft. Our DFT code gives the force constants, or VASP the forces on displaced atoms, from which our own scripts take them. The scripts impose the crystal's symmetry and the acoustic sum rule, and find the modes."}, "notes": ["Its times may leave out other runs that it had begun."], "structure": {"cell": {"a": 4.06}, "sites": [["K", "1a", 0, 0, 0], ["Co", "1b", 0.5, 0.5, 0.5], ["F", "3c", 0, 0.5, 0.5]], "relaxed_in": "optB86b-vdW", "starting_structure": "a measured one from the Crystallography Open Database"}, "notes_on_the_results": {"notes": ["VASP's electrons settled in a metallic state, which needn't be their lowest."]}, "run_times": {"this_calculation": ["VASP, optB86b-vdW forces in one displaced cell for Γ phonons, unfinished (10 atoms, 7×7×7 k-mesh, spin-polarised): 14 min on 16 vCPUs (AMD EPYC)."]}}